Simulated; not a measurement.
{"material": "Hf on BAs(001)", "family": "semiconductors under one contact", "design": {"semiconductor": "BAs", "face": "(001)", "contact": "Hf"}, "name": "Hf on BAs(001)", "semiconductor": "BAs", "semiconductor_face": "(001)", "contact": "Hf", "contact_structure": "hcp", "contact_space_group": "P6_3/mmc", "spin": "none, so any magnetic order is left out", "terminating_element": null, "segregated_element": null, "method": "Periodic cells of alternating semiconductor and contact, each with two interfaces and its own orientation of the contact, which takes the strain. The learned potential PET-MAD chose each cell's endings and arrangement. Our DFT code then relaxed all but the semiconductor's middle in r²SCAN (PAW, 480 eV). A barrier joins r²SCAN's Fermi level to the bulk's HSE06 band edges through the electrostatic potential in that middle, with spin–orbit coupling in the valence edge. It and the interface energy are means of the cell's two interfaces. The interface energy is against the bulk semiconductor and the strained contact, whose strain energy is the learned potential's, at the chemical potentials given, which are in the middle of any range that is left free, and against the pure element for any added atoms. That with no reservoir has each cell at the potentials that favour it least, of those that the two crystals allow. A relaxation has settled once its forces are under 0.12 eV/Å and the next step promises under 0.03 eV, or once they are under 0.35 eV/Å and two steps have gained under 0.03 eV.", "check_against_measurements": {"summary": "The calculated electron barriers were compared with 84 published values, for cleanly laid metals and a few silicides on 16 semiconductors, and their difference between two semiconductors under one contact was 0.42 eV off (root mean square), or 0.38 eV without two partly finished cases. Diamond, SiC, GaN and ZnO were then set aside, as their barriers had been 0.6 to 1.2 eV off in separate checks of changing the contact, and on the other eleven it was 0.30 eV off, against 0.58 eV for predicting none, with barriers that were 0.16 eV too low on average, and nearly 0.4 eV on ZnS, ZnTe and CdTe. The difference between two contacts on one III–V crystal was worse than predicting none, and so was that between two nitrides or other such compounds on Si or Ge. On Ge, counting a later comparison, six of the seven contacts that were calculated under 0.35 eV measure 0.49 to 0.60. The ordered alloys, InAs, GaSb, AlSb, AlP, BP, BAs, BeTe, CdSe, the polar faces of CdS, compound contacts on any of these but Si and Ge, hole barriers, interface energies and the effect of changing the face are unchecked.", "properties": {"electron barrier": {"bar": "missed, with an error in a change of 0.42 eV, against a bar of 0.40 and 1.50 for predicting no change, once two partly finished cases are counted", "least_change_taken_as_resolved": "0.45 eV"}}, "failed": {"a barrier's change between two contacts on one III–V crystal": "an error in a change of 0.22 eV, against a bar of 0.40 and 0.17 for predicting no change", "a barrier's change between two nitrides or other such compounds on Si or Ge": "an error in a change of 0.36 eV, against a bar of 0.40 and 0.26 for predicting no change"}}, "notes": ["arsenic's chemical potential is against its layers as r²SCAN relaxed them, which lie much further apart than in grey arsenic", "every interface is clean and at 0 K; the search lets the outer 3 to 4 Å of each crystal mix, which for a reactive metal can take up most or all of the contact, as that may be only 11 Å thick", "the search is short and can miss the lowest arrangement, and the barriers have no image lowering or band bending", "the k-mesh is shifted to leave out the zone's centre, so states at a band's very edge aren't sampled; a negative barrier means that the Fermi level lies in the band, and its size is rough", "VASP supplied the band edges' small steps from the k-mesh to the true extrema, and the spin–orbit shift"], "caution": "Some of these results are doubtful; see the notes after them.", "electron_barrier_eV": 1.28, "hole_barrier_eV": 0.48, "hse06_band_gap_eV": 1.76, "interface_energy_J_per_m2": -0.39, "interface_energy_with_no_reservoir_J_per_m2": -0.31, "values_are": "means over the cells", "cells_without_a_result": 0, "barrier_standard_error_eV": 0.14, "barrier_standard_error_is": "from the 0.14 eV by which such a contact's cells usually scatter", "chemical_potentials_against_the_elements_eV": {"B": -0.1, "As": -0.1, "Hf": 0.0}, "cells": [{"contact_face": "(10-10)", "contact_strains_percent": [5.8, 0.7], "area_angstrom2": 68.7, "formula": "As60B53Hf41", "electron_barrier_eV": 1.28, "hole_barrier_eV": 0.48, "interface_energy_J_per_m2": -0.39, "rough_electron_barriers_at_the_semiconductors_upper_and_lower_faces_from_the_field_in_its_middle_eV": [1.38, 1.18], "k_mesh": [4, 4, 1], "largest_force_eV_per_angstrom": 0.088, "relaxation_settled": true, "thickest_mixed_layer_angstrom": 2.2, "contact_atoms": 41, "contact_atoms_over_3.6_angstrom_from_the_semiconductors": 20, "structure_from_the_learned_potential": {"lattice_angstrom": [[6.769, 0.0, 0.0], [0.0, 10.154, 0.0], [3.121, 2.178, 36.75]], "species": ["Hf", "Hf", "Hf", "Hf", "Hf", "Hf", "Hf", "Hf", "Hf", "Hf", "Hf", "Hf", "As", "As", "As", "As", "As", "As", "B", "B", "B", "B", "B", "As", "As", "As", "As", "As", "As", "B", "B", "B", "B", "B", "B", "As", "As", "As", "As", "As", "As", "B", "B", "B", "B", "B", "B", "As", "As", "As", "As", "As", "As", "B", "B", "B", "B", "B", "B", "As", "As", "As", "As", "As", "As", "B", "B", "B", "B", "B", "B", "As", "As", "As", "As", "As", "As", "B", "B", "B", "B", "B", "B", "As", "As", "As", "As", "As", "As", "B", "B", "B", "B", "B", "B", "As", "As", "As", "As", "As", "As", "B", "B", "B", "B", "B", "B", "As", "As", "As", "As", "As", "As", "B", "B", "B", "B", "B", "B", "As", "Hf", "Hf", "Hf", "Hf", "Hf", "As", "As", "As", "As", "As", "Hf", "Hf", "Hf", "Hf", "Hf", "Hf", "Hf", "Hf", "Hf", "Hf", "Hf", "Hf", "Hf", "Hf", "Hf", "Hf", "Hf", "Hf", "Hf", "Hf", "Hf", "Hf", "Hf", "Hf"], "cartesian_positions_angstrom": [[6.798, 7.53, -15.27], [0.02, 2.627, -15.287], [3.391, 2.56, -15.057], [3.397, 7.595, -15.048], [1.693, 10.157, -14.337], [5.08, 10.157, -14.34], [5.177, 5.068, -13.74], [1.62, 5.07, -13.726], [6.768, 2.094, -12.537], [6.765, 8.073, -12.52], [3.386, 1.787, -12.035], [3.383, 8.379, -12.03], [1.529, 10.163, -11.574], [5.241, 10.161, -11.577], [1.688, 6.491, -11.287], [5.079, 6.487, -11.289], [1.689, 3.662, -11.279], [5.085, 3.664, -11.28], [6.77, 0.002, -10.176], [6.767, 6.729, -10.094], [6.772, 3.425, -10.086], [3.384, 6.688, -10.069], [3.388, 3.468, -10.063], [3.387, 8.489, -9.084], [3.388, 1.667, -9.079], [6.77, 8.459, -8.97], [6.771, 1.696, -8.966], [3.385, 5.081, -8.848], [6.77, 5.08, -8.849], [5.057, 8.463, -7.819], [5.058, 1.696, -7.815], [1.714, 8.462, -7.819], [1.714, 1.695, -7.816], [1.692, 5.079, -7.698], [5.078, 5.08, -7.698], [1.706, 0.001, -6.612], [5.066, 0.002, -6.611], [5.074, 6.798, -6.564], [1.696, 6.797, -6.565], [5.075, 3.363, -6.564], [1.697, 3.362, -6.564], [3.385, 0.001, -5.397], [3.385, 3.372, -5.37], [3.384, 6.785, -5.371], [0.001, 0.001, -5.411], [0.001, 3.371, -5.376], [0.0, 6.786, -5.377], [3.385, 1.686, -4.184], [3.385, 5.078, -4.188], [3.385, 8.471, -4.184], [0.001, 1.685, -4.19], [0.001, 5.078, -4.192], [0.0, 8.471, -4.19], [5.077, 8.461, -2.992], [5.077, 1.692, -2.992], [5.077, 5.077, -2.992], [1.692, 8.461, -2.992], [1.692, 1.692, -2.992], [1.692, 5.077, -2.992], [5.077, 0.0, -1.795], [5.077, 3.384, -1.795], [5.077, 6.769, -1.795], [1.692, 0.0, -1.795], [1.692, 3.384, -1.795], [1.692, 6.769, -1.795], [0.0, 6.769, -0.598], [0.0, 0.0, -0.598], [0.0, 3.384, -0.598], [3.384, 6.769, -0.598], [3.384, 0.0, -0.598], [3.384, 3.384, -0.598], [0.0, 8.461, 0.598], [0.0, 1.692, 0.598], [0.0, 5.077, 0.598], [3.384, 8.461, 0.598], [3.384, 1.692, 0.598], [3.384, 5.077, 0.598], [1.692, 5.077, 1.795], [1.692, 8.461, 1.795], [1.692, 1.692, 1.795], [5.077, 5.077, 1.795], [5.077, 8.461, 1.795], [5.077, 1.692, 1.795], [1.692, 6.769, 2.992], [1.692, 0.0, 2.992], [1.692, 3.384, 2.992], [5.077, 6.769, 2.992], [5.077, 0.0, 2.992], [5.077, 3.384, 2.992], [3.384, 3.392, 4.185], [3.386, 6.766, 4.187], [3.386, -0.018, 4.184], [-0.004, 3.405, 4.175], [0.001, 6.768, 4.215], [-0.002, -0.015, 4.179], [3.394, 5.09, 5.397], [3.379, 8.44, 5.4], [3.366, 1.686, 5.345], [0.01, 5.072, 5.447], [-0.008, 8.46, 5.43], [0.0, 1.703, 5.3], [5.103, 1.682, 6.463], [1.641, 1.696, 6.498], [1.707, 8.453, 6.621], [1.747, 5.065, 6.634], [5.047, 5.091, 6.648], [5.04, 8.426, 6.648], [5.054, 0.058, 7.696], [5.118, 3.312, 7.716], [1.683, 0.04, 7.748], [1.813, 3.335, 7.796], [1.614, 6.752, 7.851], [5.068, 6.771, 7.962], [3.288, 0.766, 8.782], [0.116, 3.284, 8.825], [3.298, 6.943, 8.915], [0.013, 10.033, 8.945], [3.467, 2.497, 8.978], [6.381, 8.692, 9.912], [0.314, 1.671, 10.073], [5.22, 3.618, 10.393], [4.826, 0.316, 10.427], [1.475, 7.226, 10.554], [4.785, 7.182, 10.74], [2.488, 2.445, 11.384], [3.049, 5.099, 11.4], [6.543, 5.52, 11.749], [3.064, 8.921, 11.824], [6.546, 8.979, 11.965], [4.797, 2.057, 12.566], [4.729, 4.614, 13.554], [1.453, 4.652, 13.571], [4.735, 9.78, 13.736], [1.471, 9.758, 13.78], [6.449, 7.18, 14.097], [3.106, 7.174, 14.119], [6.621, 2.158, 14.472], [2.933, 2.158, 14.528], [6.502, 4.723, 16.152], [6.5, 9.799, 16.247], [3.098, 4.749, 16.218], [3.107, 9.775, 16.317], [4.829, 7.26, 16.968], [4.827, 2.193, 17.02], [1.375, 7.264, 16.969], [1.359, 2.19, 17.134], [4.854, 4.749, 18.894], [4.861, 9.762, 18.931], [1.394, 4.766, 18.923], [1.391, 9.748, 18.961], [3.125, 7.258, 19.75], [3.119, 2.185, 19.672], [6.49, 7.256, 19.992], [6.49, 2.19, 19.782]]}, "structure_relaxed_in_r2scan": {"lattice_angstrom": [[6.769, 0.0, 0.0], [0.0, 10.154, 0.0], [3.089, 2.136, 36.746]], "species": ["Hf", "Hf", "Hf", "Hf", "Hf", "Hf", "Hf", "Hf", "Hf", "Hf", "Hf", "Hf", "As", "As", "As", "As", "As", "As", "B", "B", "B", "B", "B", "As", "As", "As", "As", "As", "As", "B", "B", "B", "B", "B", "B", "As", "As", "As", "As", "As", "As", "B", "B", "B", "B", "B", "B", "As", "As", "As", "As", "As", "As", "B", "B", "B", "B", "B", "B", "As", "As", "As", "As", "As", "As", "B", "B", "B", "B", "B", "B", "As", "As", "As", "As", "As", "As", "B", "B", "B", "B", "B", "B", "As", "As", "As", "As", "As", "As", "B", "B", "B", "B", "B", "B", "As", "As", "As", "As", "As", "As", "B", "B", "B", "B", "B", "B", "As", "As", "As", "As", "As", "As", "B", "B", "B", "B", "B", "B", "As", "Hf", "Hf", "Hf", "Hf", "Hf", "As", "As", "As", "As", "As", "Hf", "Hf", "Hf", "Hf", "Hf", "Hf", "Hf", "Hf", "Hf", "Hf", "Hf", "Hf", "Hf", "Hf", "Hf", "Hf", "Hf", "Hf", "Hf", "Hf", "Hf", "Hf", "Hf", "Hf"], "cartesian_positions_angstrom": [[6.781, 7.546, -15.286], [0.002, 2.611, -15.297], [3.392, 2.57, -15.096], [3.377, 7.58, -15.086], [1.647, 10.158, -14.375], [5.124, 10.151, -14.363], [5.136, 5.078, -13.782], [1.636, 5.073, -13.756], [6.767, 2.0, -12.502], [6.77, 8.16, -12.494], [3.383, 1.818, -12.07], [3.383, 8.343, -12.066], [1.588, 10.158, -11.537], [5.179, 10.158, -11.532], [1.672, 6.471, -11.312], [5.097, 6.468, -11.317], [1.671, 3.684, -11.311], [5.097, 3.69, -11.316], [6.768, 0.003, -10.19], [6.769, 6.709, -10.078], [6.768, 3.448, -10.077], [3.386, 6.682, -10.092], [3.385, 3.474, -10.092], [3.385, 8.486, -9.1], [3.385, 1.671, -9.099], [6.769, 8.457, -8.97], [6.769, 1.701, -8.969], [3.384, 5.078, -8.875], [6.768, 5.079, -8.839], [5.048, 8.457, -7.826], [5.048, 1.7, -7.825], [1.722, 8.457, -7.826], [1.722, 1.7, -7.826], [1.699, 5.078, -7.699], [5.069, 5.078, -7.699], [1.707, 0.002, -6.623], [5.062, 0.002, -6.622], [5.07, 6.795, -6.567], [1.699, 6.795, -6.567], [5.07, 3.361, -6.566], [1.699, 3.362, -6.566], [3.385, 0.0, -5.4], [3.384, 3.371, -5.372], [3.384, 6.784, -5.372], [0.0, 0.0, -5.42], [0.0, 3.373, -5.378], [-0.0, 6.782, -5.378], [3.385, 1.684, -4.186], [3.385, 5.078, -4.189], [3.385, 8.471, -4.186], [0.0, 1.683, -4.194], [0.0, 5.078, -4.191], [0.0, 8.471, -4.194], [5.077, 8.461, -2.992], [5.077, 1.692, -2.992], [5.077, 5.077, -2.992], [1.692, 8.461, -2.992], [1.692, 1.692, -2.992], [1.692, 5.077, -2.992], [5.077, 0.0, -1.795], [5.077, 3.384, -1.795], [5.077, 6.769, -1.795], [1.692, 0.0, -1.795], [1.692, 3.384, -1.795], [1.692, 6.769, -1.795], [0.0, 6.769, -0.598], [0.0, 0.0, -0.598], [0.0, 3.384, -0.598], [3.384, 6.769, -0.598], [3.384, 0.0, -0.598], [3.384, 3.384, -0.598], [0.0, 8.461, 0.598], [0.0, 1.692, 0.598], [0.0, 5.077, 0.598], [3.384, 8.461, 0.598], [3.384, 1.692, 0.598], [3.384, 5.077, 0.598], [1.692, 5.077, 1.795], [1.692, 8.461, 1.795], [1.692, 1.692, 1.795], [5.077, 5.077, 1.795], [5.077, 8.461, 1.795], [5.077, 1.692, 1.795], [1.692, 6.769, 2.992], [1.692, 0.0, 2.992], [1.692, 3.384, 2.992], [5.077, 6.769, 2.992], [5.077, 0.0, 2.992], [5.077, 3.384, 2.992], [3.381, 3.395, 4.184], [3.388, 6.773, 4.185], [3.387, -0.015, 4.19], [-0.003, 3.413, 4.176], [0.003, 6.775, 4.218], [0.002, -0.012, 4.185], [3.387, 5.099, 5.386], [3.392, 8.44, 5.413], [3.369, 1.691, 5.35], [-0.002, 5.083, 5.434], [0.008, 8.469, 5.443], [0.01, 1.709, 5.313], [5.104, 1.688, 6.469], [1.656, 1.707, 6.517], [1.732, 8.472, 6.638], [1.733, 5.091, 6.611], [5.035, 5.107, 6.624], [5.06, 8.434, 6.658], [5.058, 0.071, 7.706], [5.076, 3.327, 7.695], [1.712, 0.072, 7.765], [1.779, 3.374, 7.763], [1.583, 6.761, 7.875], [5.076, 6.749, 7.959], [3.295, 0.847, 8.886], [0.091, 3.326, 8.826], [3.295, 6.973, 8.902], [0.017, 10.012, 8.927], [3.456, 2.612, 8.936], [6.408, 8.642, 9.891], [0.316, 1.681, 10.027], [5.235, 3.634, 10.405], [4.912, 0.304, 10.432], [1.487, 7.22, 10.597], [4.789, 7.199, 10.755], [2.543, 2.411, 11.267], [3.087, 5.143, 11.463], [6.525, 5.499, 11.746], [3.062, 8.985, 11.764], [6.536, 8.956, 11.963], [4.788, 2.044, 12.565], [4.732, 4.588, 13.585], [1.442, 4.628, 13.542], [4.713, 9.744, 13.74], [1.466, 9.674, 13.763], [6.388, 7.147, 14.085], [3.156, 7.135, 14.038], [6.656, 2.093, 14.43], [2.943, 2.122, 14.526], [6.512, 4.642, 16.16], [6.505, 9.766, 16.255], [3.043, 4.694, 16.225], [3.061, 9.729, 16.314], [4.81, 7.199, 16.983], [4.818, 2.155, 16.969], [1.371, 7.204, 16.969], [1.352, 2.125, 17.143], [4.842, 4.69, 18.909], [4.844, 9.742, 18.927], [1.356, 4.724, 18.902], [1.35, 9.702, 18.944], [3.104, 7.209, 19.751], [3.077, 2.136, 19.66], [6.473, 7.209, 19.939], [6.496, 2.14, 19.757]]}}], "notes_on_the_results": {"notes": ["in cell 1 the two interfaces together are rich in the semiconductor's anions, as the search could choose among a face's endings and add atoms; a real contact with fewer to draw on could have another barrier", "in its cell the two crystals have mixed, so the interface isn't abrupt: the barrier there is that of the mixed layer found, and not of the contact's own crystal and face, and the interface energy includes the heat of that reaction, as far as this thin cell and short search let it go", "the search could add or remove atoms at the chemical potentials given, as if from a reservoir, and the interface energy includes what that gained; had the two crystals been their only source, with pure elements left over, the same cells would give −0.31 J/m², or less if those elements reacted in turn"]}, "run_times": ["structure search with the learned potential PET-MAD (154 atoms): 923 s on 16 vCPUs (AMD EPYC).", "r²SCAN relaxation in our DFT code (154 atoms): 241 s on 16 vCPUs (AMD EPYC).", "r²SCAN single point in our DFT code (154 atoms): 2,500 s on 16 vCPUs (AMD EPYC)."]}